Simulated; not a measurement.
{"step": "H in the O vacancy + H on a nearby anion → the vacancy + H₂, in a cell of charge +2", "site": "a vacancy of O", "place": "0.7 Å into the amorphous InGaZnO₄ from interface 2, amorphous InGaZnO₄ over amorphous Al₂O₃", "stack": "amorphous Al₂O₃ on amorphous InGaZnO₄", "series": ["the reactions of one O vacancy (at O135, a vacancy of O) in a stack of amorphous Al₂O₃ on amorphous InGaZnO₄, by the reagent", "the step H in the O vacancy + H on a nearby anion → the vacancy + H₂, in a cell of charge +2, at the O vacancy of amorphous InGaZnO₄ in a stack of amorphous Al₂O₃ on amorphous InGaZnO₄, by its depth at interface 2, amorphous InGaZnO₄ over amorphous Al₂O₃", "H in the O vacancy + H on a nearby anion → the vacancy + H₂, in a cell of charge +2, at the vacancy that O135 leaves in a stack of amorphous Al₂O₃ on amorphous InGa₃Zn₂O₈, and in stacks made from the same glass, by the channel's share of In among In and Ga"], "model": "The clean cell has 270 atoms and is 11.0 × 11.0 Å in the plane. It repeats 14 Å of amorphous InGaZnO₄ and 11 Å of amorphous Al₂O₃, with no vacuum. The periodic stack has 14 Å of amorphous InGaZnO₄ and 11 Å of amorphous Al₂O₃, with two abrupt interfaces and no hydrogen. Both glasses were melted and quenched together, with walls to keep their cations from mixing, on the learned potential NEP89, and then annealed on the learned potential PET-MAD, while a restraint kept the layers from polarising along the normal. This one was chosen from 8 that r²SCAN relaxed, by their energies, gaps, built-in fields and odd coordinations. r²SCAN aged it by keeping whichever of 630 local disturbances lowered it, and relaxed its atoms and its period at a fixed area. The disorder of so small a cell leaves a built-in field of about 0.4 V/nm in the amorphous InGaZnO₄, in r²SCAN. It is one model of many possible local structures.", "method": "Plane-wave PAW DFT in our DFT code, with waves that fade out about a cutoff of 510 eV and end at 561, the one k-point (¼, ¼, ¼) and 0.01 eV of Gaussian smearing. A model of springs sketched routes for this step, with its possible partners and the sides from which they meet. A learned potential followed those, and proposed 4 routes. The meta-GGA r²SCAN took a single point at each one's top, and relaxed the ends of the lowest 2, with all atoms free in a fixed lattice. It ran a climbing-image nudged elastic band of five inner images on 2 of them, and the one with about the lowest top is given, with a preference for the named bonds and for low ends. The screened hybrid HSE06 then relaxed that route's ends and band again. The values in the double range-separated hybrid HISS are single points on HSE06's structures. A charge's periodic images are removed by this study's own solution of Komsa and Pasquarello's model for layered dielectrics. A band edge is the bulk's in the same functional, lined up by the potential in its layer. Every functional's start, top and end were solved with a search for lower electronic states. This is one step at one site of one model, and another mechanism can be lower. The energies have no vibrations, tunnelling or temperature.", "known_errors": "Against 10 measured activation energies of H₂'s reaction with dangling bonds and of the H's loss, with zero-point terms, HSE06 was 0.35 eV off on average (16% of their size). That missed our marks, but beat predicting no change between like cases. The others' mean misses were: HISS 0.36 eV (17%), r²SCAN 0.39 eV (18%). At the Si and Ge of a channel, its barriers counted from H₂ in the gas were on average 0.33 eV too low (21%), and its energies to free an H atom 0.48 eV too high (18%). Some of the measured barriers count from H₂ dissolved in the oxide, which could move that first error by 0.1 eV (6%) either way. Those are all in Si, SiGe, SiC or SiO₂, and no other material's, passivant's or step's energy was checked. In 162 cases drawn at random, a wider search from another seed found a top over 0.1 eV lower in r²SCAN for 11, by up to 1.05 eV (65% of its barrier). In 124 cases, VASP's r²SCAN barrier on the same structures differed by 0.01 eV on average (0.9%).", "notes": ["In HSE06 and r²SCAN an atom over 5 Å away moves by over 0.4 Å between the ends, so the energies may include a change in the stack itself.", "The two paths differ in whether Zn46–O92, In34–O110, Zn48–O67 and O86–Al185 change, so some of the functionals' spread may come from that."], "conventions": "The reaction energy is the end's less the start's. Each is this route's own local minimum, with the reactants or the products side by side, and their lowest form can lie well under it. Atoms keep their numbers in the clean stack, but for added ones and the site's own H, which follow those, and z runs across the layers. Each near atom is given in one periodic image, so a bond may cross the cell's edge. An IAO charge is an atom's charge in our DFT code's intrinsic atomic orbitals. This thin cell's gap is wider than the bulk's, so it can hold a carrier on atoms that it would leave in a thick layer.", "bonds_in_HSE06": {"broken": ["In32–H271", "Zn46–O92", "Al181–H271", "O256–H272"], "formed": ["In32–O256", "In34–O121", "H271–H272"]}, "barrier_eV": {"HSE06": 1.19, "HISS": 1.31, "r²SCAN": 1.04}, "reverse_barrier_eV": {"HSE06": 0.28, "HISS": 0.38, "r²SCAN": 0.22}, "reaction_energy_eV": {"HSE06": 0.91, "HISS": 0.93, "r²SCAN": 0.82}, "agreement_of_the_functionals": {"spread_of_the_barrier": "0.27 eV, or 23% of HSE06's barrier", "all_give_the_reaction_energy_one_sign": true}, "paths": {"HSE06": {"distance_along_it_angstrom": [0.0, 0.12, 1.62, 2.46, 3.22, 3.62, 4.92], "uncorrected_energy_eV": [0.0, 0.0, 0.38, 1.14, 0.96, 0.92, 0.87], "lengths_angstrom": {"Ga5–H271": [2.86, 2.85, 2.59, 2.68, 2.64, 2.59, 2.53], "In32–O256": [2.83, 2.8, 2.38, 2.21, 2.15, 2.14, 2.13], "In32–H271": [1.97, 1.97, 2.38, 2.69, 3.11, 3.34, 4.09], "In34–O121": [3.52, 3.46, 2.66, 2.5, 2.45, 2.43, 2.39], "Zn46–O92": [2.22, 2.22, 2.23, 2.29, 2.39, 2.44, 2.63], "Al181–H271": [1.73, 1.73, 1.69, 1.94, 2.14, 2.23, 2.44], "O256–H272": [0.99, 0.99, 0.98, 1.43, 1.98, 2.19, 3.0], "H271–H272": [2.22, 2.2, 1.55, 0.88, 0.76, 0.75, 0.76]}}, "r²SCAN": {"distance_along_it_angstrom": [0.0, 1.43, 2.69, 3.8, 4.29, 4.49, 5.56], "uncorrected_energy_eV": [0.0, 0.22, 0.96, 0.78, 0.79, 0.79, 0.74], "lengths_angstrom": {"Ga5–H271": [2.81, 2.67, 2.69, 2.6, 2.48, 2.47, 2.58], "In32–O256": [2.76, 2.41, 2.19, 2.13, 2.12, 2.13, 2.12], "In32–H271": [2.0, 2.18, 2.76, 3.4, 3.4, 3.36, 4.07], "In34–O110": [2.49, 3.41, 3.75, 3.81, 3.82, 3.82, 3.83], "In34–O121": [3.55, 2.71, 2.44, 2.4, 2.4, 2.39, 2.37], "Zn48–O67": [2.6, 2.48, 2.38, 2.33, 2.33, 2.33, 2.27], "O86–Al185": [2.5, 2.52, 2.42, 2.21, 2.19, 2.2, 2.15], "Al181–H271": [1.71, 1.68, 1.91, 2.22, 2.36, 2.25, 2.44], "O256–H272": [0.99, 0.98, 1.46, 2.24, 2.56, 2.47, 2.95], "H271–H272": [2.2, 1.77, 0.87, 0.76, 0.75, 0.75, 0.76]}}}, "hydrogen's_vibrations_in_r²SCAN": {"moving_atoms_with_all_others_held": ["H271", "H272"], "harmonic_modes_per_cm": {"start": [709, 870, 957, 1030, 1539, 3101], "top": [20, 522, 731, 1078, 1229, 2494], "end": [244, 379, 600, 706, 737, 4116]}, "note": "The top's unstable mode needs atoms that are held here, so it isn't among these, and the top's zero-point term keeps a mode too many.", "zero_point_energy_to_add_eV": {"barrier": {"H": -0.132, "D": -0.093}, "reverse_barrier": {"H": -0.044, "D": -0.031}, "reaction_energy": {"H": -0.088, "D": -0.062}}}, "rates": {"about": "Estimates as (kT/h) exp(−barrier/kT), with any zero-point term above, and with no entropy or tunnelling. They are for atoms that already lie as at that end, so the supply of a reactant isn't in them. A barrier under 0.15 eV has none, nor has a path with no top between its ends, or an end that is held or that lies over a dip. The isotope ratio is from the harmonic partition functions of the modes above. An error of 0.1 eV is a factor of 18 at 125 °C, and of 6 at 400 °C.", "forward at 125 °C": {"log10_per_second": {"HSE06": -0.5, "HISS": -2.0, "r²SCAN": 1.4}, "spread_in_decades": 3.4, "rate_over_that_with_D_for_every_moving_H": 2.2}, "forward at 400 °C": {"log10_per_second": {"HSE06": 5.2, "HISS": 4.3, "r²SCAN": 6.3}, "spread_in_decades": 2.0, "rate_over_that_with_D_for_every_moving_H": 1.4}, "reverse at 125 °C": {"log10_per_second": {"HSE06": 9.9, "HISS": 8.7, "r²SCAN": 10.7}, "spread_in_decades": 2.0, "rate_over_that_with_D_for_every_moving_H": 1.6}, "reverse at 400 °C": {"log10_per_second": {"HSE06": 11.4, "HISS": 10.6, "r²SCAN": 11.8}, "spread_in_decades": 1.2, "rate_over_that_with_D_for_every_moving_H": 1.4}}, "electrons_in_HSE06": {"gap of amorphous InGaZnO₄, eV": 2.62, "start": {"iao_charges": {"H271": -0.24, "H272": 0.37, "Al181": 1.21, "Ga5": 1.09, "In32": 1.18, "O256": -0.89}}, "top": {"iao_charges": {"H271": -0.18, "H272": 0.21, "Al181": 1.28, "Ga5": 1.08, "In32": 1.23, "O256": -0.89}}, "end": {"iao_charges": {"H271": 0.07, "H272": 0.0, "Al181": 1.31, "Ga5": 1.08, "In32": 1.23, "O256": -0.94}}}, "ends_in_HSE06": {"start": [{"atom": "H271", "bonds_angstrom": {"Al181": 1.728, "In32": 1.972}, "bond_angles_degrees": [128.2]}, {"atom": "H272", "bonds_angstrom": {"O256": 0.986}}, {"atom": "Al181", "bonds_angstrom": {"H271": 1.728, "O208": 1.764, "O194": 1.775, "O114": 1.784, "O73": 2.142}}, {"atom": "Ga5", "bonds_angstrom": {"O257": 1.837, "O121": 1.842, "O96": 1.865, "O89": 1.916}, "bond_angles_degrees": [79.8, 104.0, 105.5, 112.9, 121.9, 127.5]}, {"atom": "In32", "bonds_angstrom": {"H271": 1.972, "O209": 2.091, "O257": 2.101, "O80": 2.132, "O109": 2.192}}, {"atom": "O256", "bonds_angstrom": {"H272": 0.986, "Zn42": 2.06, "In34": 2.29, "In35": 2.374}, "bond_angles_degrees": [87.1, 96.0, 98.5, 98.9, 123.6, 138.0]}], "end": [{"atom": "H271", "bonds_angstrom": {"H272": 0.757}}, {"atom": "H272", "bonds_angstrom": {"H271": 0.757}}, {"atom": "Al181", "bonds_angstrom": {"O194": 1.74, "O114": 1.747, "O208": 1.749, "O73": 1.879}, "bond_angles_degrees": [83.8, 85.7, 101.1, 107.9, 136.9, 151.3]}, {"atom": "Ga5", "bonds_angstrom": {"O257": 1.828, "O96": 1.87, "O121": 1.871, "O89": 1.934}, "bond_angles_degrees": [79.6, 104.9, 109.8, 111.7, 119.0, 125.2]}, {"atom": "In32", "bonds_angstrom": {"O80": 2.075, "O257": 2.111, "O256": 2.125, "O209": 2.139, "O109": 2.24}}, {"atom": "O256", "bonds_angstrom": {"Zn42": 2.028, "In32": 2.125, "In34": 2.184, "In35": 2.242}, "bond_angles_degrees": [92.5, 94.2, 96.6, 100.3, 102.7, 157.5]}]}, "near_atoms_in_HSE06_angstrom": {"start": {"H272": [-0.03, -0.67, 1.06], "H271": [-0.01, 0.09, -1.03], "O256": [-0.61, -0.05, 1.56], "In32": [-1.97, -0.11, -0.92], "O121": [0.87, -2.13, 0.81], "In34": [0.71, 0.25, 3.41], "Al181": [0.94, 0.57, -2.39], "Ga5": [0.12, -2.75, -0.75], "O257": [-1.62, -2.16, -0.67], "In35": [-1.05, 2.28, 1.64], "O109": [-2.12, 1.93, -0.14], "O114": [2.0, 1.72, -1.54], "O231": [0.67, 2.16, 2.78], "O73": [-0.31, -0.88, -3.36], "Zn42": [-2.35, -0.63, 2.51], "O208": [-0.11, 1.65, -3.31], "Zn48": [2.9, -1.87, 1.0], "Zn58": [-0.32, -2.9, 2.21], "O209": [-2.7, 0.55, -2.77], "Zn46": [1.28, 3.47, -1.25], "O194": [2.13, -0.52, -3.14], "O89": [1.17, -3.08, -2.32], "Al166": [-1.35, 0.46, -3.85], "O91": [-2.28, 1.13, 3.27], "Al160": [1.09, -1.87, -3.65], "O76": [4.25, -0.21, 0.72], "O93": [3.51, -2.37, -0.82], "O80": [-4.1, 0.01, -0.78], "O195": [-0.56, -0.89, 4.52], "O96": [0.27, -4.61, -0.67], "Zn49": [-4.02, 1.94, 0.01], "O118": [-1.4, -4.14, -2.77], "Al143": [0.2, -5.09, -2.47], "O92": [1.97, 5.29, -2.32]}, "top, those over 0.1 Å from the start": {"H272": [0.0, 0.0, 0.0], "H271": [0.46, -0.04, -0.75], "O256": [-0.92, 0.03, 1.09], "In32": [-2.22, -0.14, -0.69], "O121": [0.9, -2.14, 1.0], "In34": [0.66, -0.25, 2.62], "Al181": [1.01, 0.6, -2.49], "Ga5": [0.14, -2.69, -0.62], "O109": [-2.21, 2.05, -0.23], "O231": [0.68, 1.79, 2.52], "O73": [-0.23, -0.76, -3.14], "O208": [-0.14, 1.71, -3.23], "Zn48": [2.98, -1.93, 1.11], "Zn58": [-0.37, -3.02, 2.29], "O209": [-2.73, 0.49, -2.64], "Al166": [-1.38, 0.48, -3.71], "O80": [-4.26, 0.08, -0.7], "O195": [-0.42, -0.89, 4.3], "Zn49": [-4.09, 2.18, -0.02]}, "end, those over 0.1 Å from the start": {"H272": [1.31, -0.42, -0.63], "H271": [1.84, -0.86, -0.94], "O256": [-1.07, 0.03, 1.16], "In32": [-2.17, -0.1, -0.66], "O121": [0.85, -2.15, 1.06], "In34": [0.6, -0.29, 2.54], "Al181": [1.1, 0.67, -2.69], "Ga5": [0.13, -2.69, -0.58], "In35": [-1.19, 2.21, 1.65], "O109": [-2.23, 2.09, -0.22], "O231": [0.65, 1.76, 2.5], "O73": [-0.18, -0.65, -3.07], "Zn42": [-2.47, -0.59, 2.48], "O208": [-0.09, 1.8, -3.31], "Zn48": [2.98, -1.91, 1.17], "Zn58": [-0.44, -3.02, 2.34], "O209": [-2.7, 0.55, -2.62], "Zn46": [1.08, 3.29, -1.13], "O194": [2.22, -0.48, -3.35], "O89": [1.15, -2.97, -2.2], "Al166": [-1.36, 0.57, -3.7], "O91": [-2.39, 1.14, 3.29], "O80": [-4.23, 0.08, -0.7], "O195": [-0.43, -0.88, 4.28], "O96": [0.27, -4.56, -0.58], "Zn49": [-4.1, 2.18, -0.01], "Al143": [0.21, -5.03, -2.38], "O92": [1.97, 5.44, -2.35]}}, "other_routes_in_r²SCAN": ["Its top lies 0.21 eV over the given one's."], "run_times": ["r²SCAN relaxation in our DFT code (270 atoms): 71 s on 16 vCPUs (AMD EPYC).", "r²SCAN single point with a search for lower states in our DFT code, 4 runs (270 to 271 atoms): 135 to 229 s each on 16 vCPUs (AMD EPYC).", "sketches of the reaction's routes from a model of springs: 4 s on 2 vCPUs (AMD EPYC).", "searches for saddles and their ends with a learned potential, and not DFT (271 atoms): 89 s on one shared H100.", "r²SCAN single point in our DFT code, 4 runs (271 atoms): 45 to 80 s each on 16 vCPUs (AMD EPYC).", "r²SCAN relaxation of a reaction's end in our DFT code, 4 runs (271 atoms): 133 to 255 s each on 16 vCPUs (AMD EPYC, Intel Xeon).", "r²SCAN elastic band in our DFT code, 2 runs (271 atoms): 1,407 to 1,756 s each on 16 vCPUs (AMD EPYC).", "HSE06 relaxation in our DFT code (270 atoms): 19 s on one H200.", "HSE06 single point with a search for lower states in our DFT code, 4 runs (270 to 271 atoms): 35 to 46 s each on one H200.", "HSE06 relaxation of a reaction's end in our DFT code, 2 runs (271 atoms): 23 to 24 s each on one H200.", "HSE06 elastic band in our DFT code (271 atoms): 136 s on one H200.", "HISS single point with a search for lower states in our DFT code, 3 runs (271 atoms): 58 to 75 s each on one H200.", "HISS single point with a search for lower states in our DFT code (270 atoms): 63 s on one H100.", "r²SCAN displacements of hydrogen in our DFT code, 3 runs (271 atoms): 320 to 459 s each on 16 vCPUs (AMD EPYC)."]}